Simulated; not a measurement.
{"formula": "YMn6Sn4Ge2", "space_group": "P6/mmm", "property": "relaxed structure and formation energy", "method": {"name": "r²SCAN", "program": "dft", "known_error": "On magnetic metals in our tests, it missed measured formation enthalpies by 0.08 eV per atom and volumes by 2% on average. Its competing phases and elements may have used any of our builds. Put on one zero, their energies agreed within 0.13 meV per atom in nine of ten, but about one magnetic run in fifty ended in another state."}, "notes": ["A learned potential took the relaxation's first steps, and DFT finished it. No distortion of lower symmetry was looked for, except any that an order of spins or orbitals brings, so the crystal may be unstable against one.", "The values with spin–orbit coupling rest on a further run, with no atom moved and the spins started along c. All the others leave it out.", "The hull is built from a list of measured and predicted phases of these elements, in the same method. Most of those were relaxed by a learned potential and then loosely by DFT, which in a few left the potential's cell as it was.", "In our tests the cohesive energies of 22 transition metals missed by 0.4 eV per atom on average, and a compound carries its elements' errors in proportion.", "The states at the Fermi level are averaged over about 0.1 eV.", "A label such as Sn1 counts that element's sites, in the structure's order.", "Our list of phases has no other structure of this formula, so none was compared.", "The relaxed crystal is itself among the listed phases, one from the Materials Project.", "r²SCAN puts grey tin, the reference for Sn, about 0.1 eV per atom too far below white tin, the metal (against the real difference in Mehl et al., arXiv:2010.07168). So a metal's formation energy can be about 0.1 eV too high for each Sn atom, as our fit to measured intermetallics also finds, with a wide scatter. That changes its energy above the hull only where elemental Sn is a competing phase.", "r²SCAN can give a metal moments that are too large, or that the real one lacks, and can choose the wrong order.", "r²SCAN's large moments on Mn made several metals' volumes over 5% too large in our tests."], "caution": "Some of these results are doubtful; see the notes after them.", "structure": {"cell": {"a": 5.525, "c": 8.8}, "sites": [["Y", "1a", 0, 0, 0], ["Mn", "6i", 0.5, 0, 0.2307], ["Sn", "2d", "1/3", "2/3", 0.5], ["Sn", "2e", 0, 0, 0.3377], ["Ge", "2c", "1/3", "2/3", 0]], "relaxed_in": "r²SCAN", "before_relaxation": {"source": "a calculated one from the Materials Project", "space_group": "P6/mmm", "cell": {"a": 5.349, "c": 8.677}, "sites": [["Y", "1a", 0, 0, 0], ["Mn", "6i", 0.5, 0, 0.2332], ["Sn", "2d", "1/3", "2/3", 0.5], ["Sn", "2e", 0, 0, 0.3343], ["Ge", "2c", "1/3", "2/3", 0]]}}, "values": {"formation_energy_eV_per_atom": -0.247, "energy_above_hull_meV_per_atom": 11, "cohesive_energy_eV_per_atom": 3.65, "band_gap_eV": 0.0, "states_at_fermi_level_per_eV_per_atom": 0.52, "unenhanced_sommerfeld_coefficient_mJ_per_K2_per_mol_of_atoms": 1.23, "density_g_per_cm3": 7.41, "volume_Å3_per_atom": 17.9, "magnetic_order": "antiferromagnetic", "kind_of_order_is_decided_in_this_method": true, "net_moment_μB_per_formula_unit": 0.0, "formation_energy_with_spin_orbit_eV_per_atom": -0.246, "band_gap_with_spin_orbit_eV": 0.0, "states_at_fermi_level_with_spin_orbit_per_eV_per_atom": 0.52, "dimensions_of_bonding": 3, "is_polar": false, "nearest_neighbours_Å": {"Mn–Ge": 2.58, "Mn–Sn": 2.86, "Sn–Sn": 2.86, "Y–Sn": 2.97}, "neighbours": {"Y": "2 Sn at 2.97 Å, 6 Ge at 3.19 Å and 12 Mn at 3.43 Å", "Mn": "2 Ge at 2.58 Å, 4 Mn at 2.76 Å, 4 Sn (2 at 2.86 and 2 at 2.92 Å) and 2 Y at 3.43 Å", "Sn1": "6 Mn at 2.86 Å and 9 Sn (3 at 3.19 and 6 at 3.50 Å)", "Sn2": "7 Sn (1 at 2.86 and 6 at 3.50 Å), 6 Mn at 2.92 Å and 1 Y at 2.97 Å", "Ge": "6 Mn at 2.58 Å, 3 Y at 3.19 Å and 3 Ge at 3.19 Å"}, "lowest_mixture_of_other_formulas": [{"formula": "Mn3Sn2", "space_group": "Pnma", "share_of_atoms": 0.513, "formation_energy_eV_per_atom": -0.062, "structure_is_from": "the Materials Project"}, {"formula": "YMn2Ge2", "space_group": "I4/mmm", "share_of_atoms": 0.385, "formation_energy_eV_per_atom": -0.588, "structure_is_from": "the Materials Project"}, {"formula": "Sn", "share_of_atoms": 0.103}], "energy_above_that_mixture_meV_per_atom": 11}, "measured": ["Measured: saturation moment per atom 0.9846 μB (hexagonal, Ge on 2c, single crystal, 1.8 K, DC magnetization)."], "notes_on_the_results": {"notes": ["The formation energy is relative to hcp Y (ferromagnetic in r²SCAN, unlike the real metal; the moments lower that metal by about 40 meV per Y atom), antiferromagnetic δ-Mn (lower in r²SCAN than its usual form), grey Sn and diamond Ge.", "In its magnetic order, a distortion strains the crystal by up to 0.6% and shifts atoms by up to 0.05 Å, which is averaged out in the structure that is given."]}, "run_times": {"relaxation_and_ground_state": ["The learned potential PET-OMat, first guess at the structure, which DFT may not use (13 atoms): 10 s on 4 vCPUs (Intel Xeon).", "r²SCAN single point, 14 runs (spin-polarised): from 12 s (13 atoms, 75 k-points) to 2.3 min (26 atoms, 144 k-points, light settings) on 4 vCPUs, summing to 11 min.", "r²SCAN single point, 9 runs (spin-polarised): from 8 s (13 atoms, 245 k-points, light settings) to 1.7 min (26 atoms, 300 k-points) on 16 vCPUs, summing to 5.3 min.", "r²SCAN relaxation, 3 runs (spin-polarised): from 26 s (13 atoms, 245 k-points, 9 steps) to 81 s (13 atoms, 245 k-points, 6 steps) on 16 vCPUs, summing to 3.0 min.", "r²SCAN relaxation (13 atoms, 600 k-points, spin-polarised, 6 steps): 64 s on 4 vCPUs (Intel Xeon 6975P-C).", "r²SCAN single point with band energies (26 atoms, 300 k-points, bands at 157 k-points, spin-polarised): 8 s on one H100 GPU.", "r²SCAN single point with density of states (26 atoms, 48 k-points, 384-point k-mesh for the density of states, spin-polarised): 71 s on 16 vCPUs (Intel Xeon).", "r²SCAN+SOC single point with density of states (26 atoms, 48 k-points, 384-point k-mesh for the density of states): 29 min on 16 vCPUs (AMD EPYC).", "Together these used 11 vCPU-hours and 8 s of an H100."]}}